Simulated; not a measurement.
{"material": "amorphous SiO₂/largely crystalline HfO₂ with an oxide layer of 75% Nd and 25% Sm", "family": "dipole layers between amorphous silica and largely crystalline hafnia", "design": {"dopant": "Sm", "codopant": "Nd", "share": 75}, "added_cations_1e14_per_cm2": {"Nd": 5.44, "Sm": 1.81}, "method": "Learned potentials made this structure. NEP89 quenched the two films, and PET-MAD relaxed them, and then, with every mass set to 25 u, melted the middle of the stack at 5000 K, held it at 3200 K for 4.5 ps, cooled it to 1400 K in 9 ps and then to 100 K, and relaxed it. r²SCAN in our DFT code at 500 eV (PAW, Γ point, dipole correction) then relaxed it for up to 12 steps, towards 0.12 eV/Å. Atoms tagged 0 stayed where the potentials put them, and those tagged 2 moved as one body. The undoped stacks' and crystalline oxides' values were calculated beforehand in our DFT code, with the same PAW files. A threshold shift is the vacuum step of a blank, which is the same stack with a layer of HfO₂, less this stack's. The learned potential is poor for open 4f shells, so it melted La in place of Nd, and only the DFT relaxation tells the two apart. There Nd is trivalent, with its 4f electrons held in the core, so their levels are left out of the gap. The learned potential is poor for open 4f shells, so it melted Y in place of Sm, and only the DFT relaxation tells the two apart. There Sm is trivalent, with its 4f electrons held in the core, so their levels are left out of the gap.", "check_against_measurements": "This method missed its check: for six elements, differences between mean shifts were 0.32 V off, where 0.25 was allowed and predicting no change gives 0.44. That supports a large change's direction, and not its size. The other quantities are unchecked. No measured shift was compared for Nd. No measured shift was compared for Sm.", "limits": "There is no silicon channel, gate metal or fixed charge, and the layer was put at the interface by hand. The potentials have no explicit long-range electrostatics. PET-MAD's energies favour large dipoles more than r²SCAN's do, so it probably exaggerates differences between layers. The slab's free faces can set its gap. The melt's height is fixed by an assumed volume for each oxide, which the added thickness mostly repeats.", "note": "This is one small glass. Its step scatters from glass to glass by 0.6 to 1.2 V, depending on the layer, so only the mean of many is a prediction. A state's shares are as our DFT code divides it among the atoms, and another division would give other shares.", "caution": "Some of these results are doubtful; see the notes after them.", "zero_of_the_shifts": "The blank only adds HfO₂ to HfO₂, which should shift nothing, yet its vacuum step lies 0.26 ± 0.05 V from that of the stack with no layer, for an unknown cause. So the zero of these shifts is unsure by about that much, and those from the blank were mostly more negative than the measured ones.", "threshold_shift_of_all_cells_V": {"mean": -0.48, "standard_error": 0.07, "cells": 128, "mean_from_the_stack_with_no_layer": -0.215}, "r2SCAN": {"vacuum_step_hafnia_less_silica_eV": -0.77, "slab_gap_eV": 4.255, "highest_filled_state_shares": {"O": 0.94, "Si": 0.0, "Hf": 0.03, "Nd": 0.02, "Sm": 0.0}, "lowest_empty_state_shares": {"O": 0.39, "Si": 0.0, "Hf": 0.6, "Nd": 0.01, "Sm": 0.0}, "threshold_shift_V": -0.857, "largest_force_left_eV_per_angstrom": 0.091, "dopants": {"Nd": {"effective_coordination_number": 5.32, "oxygen_bond_angstrom": 2.383, "share_of_its_oxygens_on_Si": 0.55, "share_of_its_oxygens_on_Hf": 0.32}, "Sm": {"effective_coordination_number": 6.19, "oxygen_bond_angstrom": 2.365, "share_of_its_oxygens_on_Si": 0.45, "share_of_its_oxygens_on_Hf": 0.36}}, "Si_O_Si_bridges": 43, "oxygens_on_one_Si": 10, "O_O_bonds": 0}, "structure_from_the_learned_potentials": {"cell_angstrom": [10.5, 10.5, 30.0], "elements": "O O O Si O Si Si Si O O O O O O Si O Si Si O O O O O O Si O Si O O Si Si Si O Si O O O Si Si O O O O O O O O Si O O O Si O Si O O O O O O Si O Si O Si O Si O Si O Si O O O O O O O Hf O O O O O O Hf Hf Hf O Hf O Hf O O Hf O O O O O O O O O O Hf O O Hf O O O O Hf O Hf Hf O O O O Hf O Hf O O Hf O O O Hf Hf O O Hf Hf Hf Hf O Hf Hf O O Hf Nd Nd O Sm O O O O O Nd Sm O O O O O Nd Nd Nd O", "tags": "10100011111111100111100011000101010111110011101110101110000000100111000011211211212212221111122212121121122211221111222221211221111121222221222111111111111111111111", "positions_angstrom": [[5.514, 7.789, 11.8], [4.009, 0.845, 6.051], [0.753, 9.06, 15.17], [4.506, 9.771, 6.166], [3.148, 3.468, 6.518], [2.521, 4.906, 7.114], [3.233, 4.9, 10.034], [9.111, 2.982, 9.578], [1.096, 1.318, 15.023], [9.764, 5.507, 11.217], [7.906, 1.92, 13.149], [10.311, 8.334, 12.697], [1.72, 5.227, 10.445], [8.178, 7.26, 12.518], [4.2, 0.698, 15.503], [4.399, 2.02, 8.411], [7.486, 9.611, 6.357], [4.358, 2.057, 10.018], [3.943, 2.138, 14.8], [3.891, 0.708, 10.884], [8.374, 10.012, 12.077], [7.993, 0.663, 6.216], [10.472, 0.589, 6.6], [8.596, 8.468, 5.943], [5.503, 0.364, 11.152], [7.034, 5.83, 10.756], [9.773, 7.464, 6.499], [3.448, 8.718, 5.454], [9.188, 4.302, 8.628], [1.516, 10.352, 14.502], [3.411, 1.947, 7.113], [8.271, 5.774, 11.804], [0.634, 7.739, 5.609], [7.609, 0.314, 13.287], [2.069, 1.305, 7.772], [1.556, 10.134, 12.833], [2.401, 7.648, 13.009], [8.957, 8.544, 11.843], [0.516, 4.416, 11.189], [8.018, 3.117, 10.769], [2.666, 6.396, 6.406], [0.243, 10.16, 8.996], [9.131, 8.368, 10.266], [3.531, 3.352, 10.524], [1.085, 3.989, 12.617], [9.349, 5.873, 6.426], [5.986, 9.771, 10.107], [1.378, 8.613, 12.23], [1.215, 8.383, 10.571], [8.902, 1.745, 8.494], [5.782, 3.492, 12.586], [9.834, 4.478, 7.14], [4.368, 5.742, 10.782], [7.304, 3.192, 12.268], [0.054, 3.076, 10.35], [1.863, 9.152, 7.295], [10.144, 7.732, 8.076], [6.03, 9.548, 5.584], [9.42, 3.087, 6.334], [0.948, 4.583, 7.288], [9.185, 1.55, 6.894], [3.348, 5.159, 8.472], [5.661, 6.746, 10.617], [7.209, 9.273, 7.92], [2.166, 7.961, 6.18], [5.911, 1.829, 10.514], [0.01, 8.608, 9.438], [8.103, 4.556, 12.912], [1.078, 0.036, 7.656], [4.611, 9.432, 7.763], [5.838, 8.989, 8.718], [5.655, 7.423, 9.106], [0.613, 2.365, 18.824], [3.277, 6.13, 18.842], [1.627, 4.336, 24.493], [5.695, 9.671, 18.814], [10.321, 3.986, 16.887], [4.066, 0.827, 24.543], [9.654, 0.9, 19.36], [8.576, 5.672, 19.234], [1.662, 2.59, 22.536], [6.902, 7.668, 15.182], [1.626, 0.836, 24.49], [6.879, 7.831, 24.494], [2.959, 0.811, 20.605], [5.504, 4.331, 23.02], [0.256, 4.333, 23.018], [8.172, 6.08, 24.118], [0.478, 4.304, 20.729], [6.986, 2.454, 20.429], [5.736, 7.869, 20.78], [1.895, 6.119, 20.376], [6.076, 4.341, 20.819], [4.069, 4.329, 24.544], [5.504, 0.829, 23.021], [9.317, 0.832, 24.546], [3.141, 10.072, 14.874], [1.664, 9.581, 22.536], [4.317, 4.309, 17.124], [9.32, 4.331, 24.543], [0.244, 9.587, 19.0], [0.466, 7.771, 20.851], [9.635, 2.584, 22.728], [3.193, 2.645, 18.898], [8.601, 2.814, 19.278], [8.17, 9.579, 24.119], [9.64, 9.584, 22.73], [4.387, 2.579, 22.73], [7.079, 9.702, 20.327], [5.688, 2.5, 18.94], [6.914, 6.082, 22.534], [9.638, 6.082, 22.724], [8.866, 7.981, 17.154], [4.468, 4.332, 19.101], [2.984, 7.832, 20.677], [9.996, 4.279, 18.796], [8.169, 2.581, 24.12], [4.389, 9.578, 22.728], [6.915, 9.576, 22.537], [6.878, 4.333, 24.49], [1.628, 7.83, 24.487], [4.308, 0.814, 19.076], [1.665, 6.078, 22.531], [9.747, 7.741, 18.924], [0.582, 6.178, 18.723], [4.389, 6.079, 22.727], [0.253, 0.835, 23.02], [0.476, 0.848, 20.93], [5.702, 0.799, 20.855], [3.059, 4.363, 20.67], [1.799, 9.52, 20.398], [1.878, 2.595, 20.452], [9.32, 7.83, 24.54], [8.221, 7.998, 20.239], [0.256, 7.83, 23.015], [5.507, 7.829, 23.02], [2.92, 6.078, 24.116], [2.919, 2.581, 24.119], [4.069, 7.828, 24.544], [7.049, 6.233, 20.392], [2.92, 9.578, 24.118], [6.912, 2.58, 22.537], [6.876, 0.83, 24.49], [4.385, 7.872, 19.05], [10.255, 3.967, 14.579], [2.272, 2.822, 16.694], [4.313, 6.122, 14.559], [6.836, 9.304, 16.801], [8.277, 0.803, 20.853], [3.85, 0.956, 17.07], [6.019, 0.114, 12.677], [3.15, 9.515, 18.848], [10.361, 6.229, 14.805], [5.846, 5.859, 16.315], [9.208, 8.054, 14.949], [8.146, 10.279, 18.559], [5.589, 10.414, 15.397], [8.079, 10.112, 14.636], [4.937, 7.837, 17.052], [5.827, 6.033, 18.842], [4.958, 8.325, 13.875], [3.666, 4.004, 13.41], [2.006, 6.809, 15.306], [2.037, 4.48, 15.083]]}, "structure_after_r2SCAN": {"cell_angstrom": [10.5, 10.5, 30.0], "elements": "O O O Si O Si Si Si O O O O O O Si O Si Si O O O O O O Si O Si O O Si Si Si O Si O O O Si Si O O O O O O O O Si O O O Si O Si O O O O O O Si O Si O Si O Si O Si O Si O O O O O O O Hf O O O O O O Hf Hf Hf O Hf O Hf O O Hf O O O O O O O O O O Hf O O Hf O O O O Hf O Hf Hf O O O O Hf O Hf O O Hf O O O Hf Hf O O Hf Hf Hf Hf O Hf Hf O O Hf Nd Nd O Sm O O O O O Nd Sm O O O O O Nd Nd Nd O", "tags": "10100011111111100111100011000101010111110011101110101110000000100111000011211211212212221111122212121121122211221111222221211221111121222221222111111111111111111111", "positions_angstrom": [[5.451, 7.796, 11.768], [4.009, 0.845, 6.051], [0.528, 8.985, 15.089], [4.506, 9.771, 6.166], [3.148, 3.468, 6.518], [2.521, 4.906, 7.114], [3.161, 4.903, 10.025], [9.05, 2.981, 9.574], [0.833, 1.253, 14.967], [9.682, 5.478, 11.193], [7.705, 1.871, 13.067], [10.182, 8.221, 12.605], [1.626, 5.222, 10.356], [8.05, 7.201, 12.448], [3.9, 0.643, 15.336], [4.399, 2.02, 8.411], [7.486, 9.611, 6.357], [4.265, 2.055, 10.015], [3.642, 2.087, 14.657], [3.783, 0.654, 10.782], [8.224, 9.932, 12.136], [7.993, 0.663, 6.216], [10.472, 0.589, 6.6], [8.596, 8.468, 5.943], [5.383, 0.334, 11.124], [6.934, 5.767, 10.715], [9.773, 7.464, 6.499], [3.448, 8.718, 5.454], [9.188, 4.302, 8.628], [1.244, 10.294, 14.419], [3.411, 1.947, 7.113], [8.176, 5.712, 11.758], [0.634, 7.739, 5.609], [7.403, 0.273, 13.281], [2.069, 1.305, 7.772], [1.254, 10.147, 12.744], [2.28, 7.703, 12.979], [8.822, 8.497, 11.788], [0.449, 4.414, 11.142], [7.904, 3.116, 10.713], [2.666, 6.396, 6.406], [0.243, 10.16, 8.996], [9.034, 8.428, 10.207], [3.425, 3.345, 10.516], [1.062, 4.008, 12.556], [9.349, 5.873, 6.426], [5.98, 9.806, 10.079], [1.22, 8.608, 12.176], [1.143, 8.344, 10.531], [8.902, 1.745, 8.494], [5.635, 3.543, 12.579], [9.834, 4.478, 7.14], [4.274, 5.758, 10.78], [7.127, 3.164, 12.202], [-0.028, 3.043, 10.376], [1.863, 9.152, 7.295], [10.144, 7.732, 8.076], [6.03, 9.548, 5.584], [9.42, 3.087, 6.334], [0.948, 4.583, 7.288], [9.185, 1.55, 6.894], [3.348, 5.159, 8.472], [5.592, 6.732, 10.609], [7.209, 9.273, 7.92], [2.166, 7.961, 6.18], [5.794, 1.843, 10.594], [-0.053, 8.619, 9.426], [8.013, 4.487, 12.855], [1.078, 0.036, 7.656], [4.611, 9.432, 7.763], [5.838, 8.989, 8.718], [5.655, 7.423, 9.106], [0.23, 2.25, 18.634], [2.896, 5.995, 18.677], [1.189, 4.223, 24.301], [5.266, 9.526, 18.665], [9.97, 3.83, 16.698], [3.628, 0.714, 24.351], [9.252, 0.801, 19.183], [8.215, 5.567, 19.122], [1.224, 2.476, 22.344], [6.54, 7.572, 15.028], [1.188, 0.723, 24.297], [6.441, 7.718, 24.302], [2.546, 0.692, 20.431], [5.066, 4.217, 22.828], [-0.182, 4.22, 22.825], [7.734, 5.966, 23.925], [0.068, 4.178, 20.539], [6.589, 2.347, 20.238], [5.3, 7.744, 20.606], [1.5, 5.981, 20.2], [5.654, 4.239, 20.602], [3.631, 4.216, 24.352], [5.066, 0.715, 22.829], [8.879, 0.719, 24.353], [2.875, 10.012, 14.696], [1.226, 9.468, 22.343], [3.981, 4.178, 16.95], [8.882, 4.218, 24.351], [-0.198, 9.462, 18.848], [0.046, 7.636, 20.671], [9.197, 2.471, 22.535], [2.811, 2.537, 18.733], [8.2, 2.717, 19.089], [7.732, 9.466, 23.927], [9.202, 9.471, 22.538], [3.949, 2.466, 22.538], [6.667, 9.601, 20.171], [5.302, 2.369, 18.756], [6.476, 5.969, 22.342], [9.2, 5.968, 22.532], [8.49, 7.854, 17.066], [4.091, 4.214, 18.921], [2.557, 7.726, 20.475], [9.614, 4.149, 18.597], [7.731, 2.468, 23.928], [3.951, 9.465, 22.535], [6.477, 9.462, 22.344], [6.44, 4.22, 24.298], [1.19, 7.717, 24.295], [3.907, 0.699, 18.918], [1.227, 5.965, 22.339], [9.351, 7.562, 18.826], [0.208, 6.031, 18.542], [3.951, 5.966, 22.535], [-0.185, 0.722, 22.828], [0.062, 0.746, 20.743], [5.284, 0.694, 20.664], [2.661, 4.244, 20.498], [1.372, 9.418, 20.206], [1.474, 2.481, 20.272], [8.882, 7.716, 24.348], [7.788, 7.898, 20.081], [-0.182, 7.717, 22.823], [5.069, 7.715, 22.828], [2.482, 5.965, 23.924], [2.481, 2.468, 23.926], [3.631, 7.715, 24.352], [6.632, 6.137, 20.208], [2.482, 9.464, 23.926], [6.474, 2.466, 22.345], [6.438, 0.717, 24.298], [3.947, 7.772, 18.871], [10.09, 3.921, 14.432], [1.964, 2.71, 16.55], [3.992, 6.041, 14.399], [6.504, 9.26, 16.668], [7.872, 0.706, 20.691], [3.526, 0.862, 16.898], [5.837, 0.05, 12.649], [2.715, 9.418, 18.654], [10.162, 6.132, 14.679], [5.418, 5.848, 16.194], [8.927, 7.943, 14.854], [7.712, 10.227, 18.416], [5.277, 10.361, 15.183], [7.831, 10.143, 14.674], [4.373, 7.742, 16.822], [5.458, 5.972, 18.615], [4.659, 8.285, 13.775], [3.446, 3.961, 13.376], [1.795, 6.74, 15.168], [1.786, 4.412, 15.044]]}, "notes_on_the_results": {"known_limit": "Where our DFT code holds a lanthanide's 4f shell in the core, it uses pslibrary's PAW files with an added f projector. That projector was set by agreement with VASP, so a repeat in VASP isn't wholly independent. "}, "run_times": ["melt and quench of 2 cells with the learned potential PET-MAD, 64 runs (164 atoms): 2,916 to 4,838 s each on 4 vCPUs (AMD EPYC, Intel Xeon).", "r²SCAN relaxation in our DFT code, 128 runs (164 atoms): 154 to 1,115 s each on 16 vCPUs (AMD EPYC, Intel Xeon).", "HSE06 single point in our DFT code, 4 runs (164 atoms): 474 to 1,267 s each on 16 vCPUs (AMD EPYC, Intel Xeon)."]}